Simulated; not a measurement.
{"formula": "Y5Rh2Ge", "space_group": "I4/mcm", "property": "plasma frequency and Fermi velocity", "method": {"name": "r²SCAN", "program": "The DFT code and BoltzTraP2 26.3.1", "known_error": "In our tests on 28 metals, its plasma frequencies missed the measured ones by 13% in the median and were mostly too high, most of all in the magnets Fe and FeSn, at 1.7 and 2.6 times the measured."}, "notes": ["BoltzTraP2 interpolated the bands from 380 irreducible k-points. The sums over the Fermi surface are at 300 K, without spin–orbit coupling. The plasma frequency is Drude's, unscreened. All electrons are taken to have one mean free path λ, which isn't calculated. Correlations that make electrons heavier are left out."], "structure": {"cell": {"a": 7.643, "c": 13.175}, "sites": [["Y", "4c", 0, 0, 0], ["Y", "16l", 0.1612, 0.6612, 0.1413], ["Rh", "8h", 0.3637, 0.8637, 0], ["Ge", "4a", 0, 0, 0.25]], "relaxed_in": "r²SCAN", "starting_structure": "a calculated one from the Alexandria database"}, "values": {"plasma_frequency_eV": 2.37, "rms_fermi_velocity_1e5_m_per_s": 2.4, "resistivity_times_mean_free_path_1e-16_ohm_m2": 22.9, "lowest_plasma_frequency_eV": 2.26, "highest_plasma_frequency_eV": 2.59, "resistivity_times_mean_free_path_along_best_axis_1e-16_ohm_m2": 19.0, "resistivity_times_mean_free_path_along_worst_axis_1e-16_ohm_m2": 25.5}, "ground_state": {"method": "r²SCAN", "program": "dft", "energy_above_hull_meV_per_atom": 58, "magnetic_order": "none"}, "notes_on_the_results": {"notes": ["The plasma frequency is 2.26 eV in the ab plane and 2.59 along c, with a root mean square of 2.37. On their own k-mesh, these sums have 0.90 states per eV and atom at the Fermi level.", "The resistivity times λ is 25.5 × 10⁻¹⁶ Ω m² in the ab plane and 19.0 along c, with a harmonic mean of 22.9."]}, "run_times": {"this_property": ["r²SCAN single point with band energies, 7 runs (16 atoms, 5×5×5 k-mesh): from 13 s (bands at 27 k-points) to 46 s (bands at 320 k-points) on 16 vCPUs, summing to 3.3 min.", "BoltzTraP2, band interpolation and Boltzmann transport, 4 runs (16 atoms): from 4 s (8 bands, 27 irreducible k-points) to 6 s (10 bands, 380 irreducible k-points) on 4 vCPUs (AMD EPYC), summing to 19 s.", "Together these used 55 vCPU-minutes."]}}